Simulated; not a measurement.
{"formula": "Cu2HgSiTe3Se", "space_group": "Cm", "property": "point defect", "of": {"defect": "Se vacancy"}, "method": {"name": "DD-RSH-CAM supercell at one k-point, with the atoms held where r²SCAN+rVV10 left them after a search in PBEsol, and corrected for its size", "program": "VASP 6.6.1, with our DFT code for the band gap and the permittivities, and pydefect 0.10.1 for the correction", "known_error": "Seven anion vacancies' levels were 0.2 eV from measured ones on average."}, "notes": ["Those differ slightly, which adds to the error of any difference between the runs, and can by itself fail a check.", "The remaining notes are on the crystal's structure and ground state.", "r²SCAN+rVV10 puts Cu's and Ag's filled d levels too high, so such a compound's gap is typically 0.6 to 1.1 eV too narrow, and can close.", "With spin–orbit coupling a gap in r²SCAN+rVV10 is usually too narrow, so it needn't be nearer the real one than the gap without."], "caution": "Some of these results are doubtful; see the notes after them.", "values": {"host_band_gap_eV": 0.89, "stable_charges": [0, -1, -2], "transition_levels": [{"charges": "0/-1", "above_valence_band_eV": 0.78, "below_conduction_band_eV": 0.11}, {"charges": "-1/-2", "above_valence_band_eV": 0.89, "below_conduction_band_eV": 0.0}]}, "structure": {"cell": {"a": 8.51, "b": 8.543, "c": 7.121, "beta": 126.05}, "sites": [["Cu", "4b", 0, 0.2365, 0], ["Hg", "2a", 0.5011, 0, 0.4891], ["Si", "2a", 0.0069, 0, 0.4757], ["Te", "2a", 0.6368, 0, 0.2091], ["Te", "4b", 0.1328, 0.2275, 0.7585], ["Se", "2a", 0.0989, 0, 0.2275]], "relaxed_in": "r²SCAN+rVV10", "starting_structure": "a calculated one from the Open Quantum Materials Database"}, "ground_state": {"method": "r²SCAN+rVV10", "program": "our DFT code", "energy_above_hull_meV_per_atom": 23, "magnetic_order": "none"}, "notes_on_the_results": {"notes": ["Charges from +2 to −2 were calculated, in a supercell of 48 atoms whose images lie 11.1 Å apart. There, at one mean-value k-point, away from Γ, VASP relaxed 14 defect structures with PBEsol, and then, with r²SCAN+rVV10, the best at each charge that the defect held. A relaxation stops, often at its first step in the second functional, once it is predicted to gain under 4 meV more in the first or 8 meV in the second, and that gain is counted. One that runs out of steps may have up to 50 meV left. The size correction (after Kumagai and Oba) uses a static permittivity of 12.6 to 16.6 by axis, from our DFT code's perturbation theory with r²SCAN. That functional gives this crystal a direct gap of only 0.27 eV, so the permittivity is a rough one, from a coarse k-mesh that avoids the points of high symmetry.", "VASP then ran DD-RSH-CAM on three of the defect's structures and on the perfect cell, with the atoms held. Those are the states that were stable in r²SCAN or might become so, and the hybrid hasn't tested any other charge. The valence-band top is the perfect cell's highest level, moved by r²SCAN's step from its k-point to the true top, and the gap of 0.9 eV is DD-RSH-CAM's by our DFT code. Spin–orbit coupling is left out, and may narrow that gap by up to a few tenths of an eV. DD-RSH-CAM's share of exact exchange falls from 100% at short range to 8% at long range, which is the inverse of the crystal's electronic permittivity, and is half way between at 0.4 Å. In our tests DD-RSH-CAM gives Cu₂O its measured gap, but makes those of CuCl, CuBr and CuI 0.5 to 0.8 eV too wide.", "As the Fermi level rises through the gap, the defect's charge goes from 0 to −1, then −2. (0/−1) lies 0.78 eV above the valence-band top and 0.11 eV below the conduction-band bottom. (−1/−2) lies 0.89 eV above the valence-band top and 0.00 eV below the conduction-band bottom. No positive state was found to be stable in the gap.", "Counting from the valence-band top, the study from r²SCAN+rVV10's energies, in HSE06's gap of 0.7 eV, has (0/−2) at 0.63 eV. That puts (0/−2) 0.08 eV below HSE06's conduction-band bottom.", "At a charge of 0, one Hg atom nearby moves 1.5 Å towards the site, and then has 1 Si at 2.57 Å and 2 Te at 3.03 Å. At a charge of −1, with one unpaired electron and 54% of the atoms' spin on one Si, one Hg and two Te, one Hg atom nearby moves 2.4 Å, into the empty site, and then has 2 Cu at 2.70 to 2.75 Å and 1 Si at 2.71 Å. At a charge of −2, one Hg atom nearby moves 2.3 Å, into the empty site, and then has 2 Cu at 2.65 to 2.73 Å and 1 Si at 2.79 Å.", "That near the conduction-band bottom, and at so high a charge, (−1/−2) may not lie in the gap at all, given the error of the correction for the cell's size.", "At a charge of −1 and −2 it has in effect become Hg on Se's site beside a vacancy of Hg. No barrier to that change was calculated, so a plain vacancy may persist, with other levels. Only the nearest neighbours are listed, so longer bonds may be left out.", "The charge −1 is stable by only 0.05 eV, which is within this method's error, so it may not be stable at all."]}, "run_times": {"this_property": ["Our DFT code, r²SCAN DFPT permittivity and Born charges with their ground state (8 atoms, 200 k-points, further k-points of its own for the field's response): 10 s on one H100 GPU.", "Our DFT code, RPA@r²SCAN dielectric matrix at one q-point with its ground state (8 atoms, 4 k-points, 873 empty bands, 150 eV screening cutoff): 23 s on 16 vCPUs (AMD EPYC).", "Our DFT code, DD-RSH-CAM single point, 2 runs (8 atoms, 75 k-points): 1.7 to 2.0 min each on 16 vCPUs (AMD EPYC).", "Our DFT code, DD-RSH-CAM's screened stand-in single point with band energies (8 atoms, 75 k-points, bands at 2 k-points): 2.5 min on 16 vCPUs (AMD EPYC).", "Our DFT code, r²SCAN single point, 2 runs (8 atoms): 12 s (48 k-points) and 28 s (200 k-points) on 4 vCPUs (AMD EPYC).", "Our DFT code, r²SCAN single point with band energies (8 atoms, 5×5×5 k-mesh, bands at 172 k-points): 15 s on 16 vCPUs (AMD EPYC).", "Our DFT code, r²SCAN single point with band energies, 3 runs (8 atoms): from 11 s (100 k-points, bands at 4 k-points) to 20 s (5×5×5 k-mesh, bands at 5 k-points) on 4 vCPUs, summing to 51 s.", "Our DFT code, HSE06 single point with band energies, 2 runs (8 atoms, 75 k-points): 2.1 min (bands at 2 k-points) and 2.1 min (bands at 5 k-points) on 16 vCPUs (AMD EPYC).", "Our DFT code, HSE06 single point (8 atoms, 75 k-points): 81 s on 16 vCPUs (AMD EPYC).", "Our DFT code, r²SCAN DFPT permittivity and Born charges with their ground state (8 atoms, 45 k-points): 13 min on 4 vCPUs (Intel Xeon 6975P-C).", "Our DFT code, r²SCAN DFPT Γ-point phonons with their ground state (8 atoms, 45 k-points): 39 min on 4 vCPUs (AMD EPYC 9R45).", "pydefect, finite-size charge corrections, 14 runs: 2 to 3 s each on 4 vCPUs (AMD EPYC), summing to 32 s.", "Its runs, timed or not, include those on the perfect crystal, and the semilocal search for the defect's structures."]}}